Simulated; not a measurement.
{"formula": "B6O", "space_group": "R-3m", "property": "point defect", "of": {"defect": "O vacancy"}, "method": {"name": "r²SCAN supercell at one k-point, searched from several starting structures in PBEsol, corrected for its size, and set against HSE06's band edges", "program": "VASP 6.6.1, with our DFT code for the band edges and the permittivity, and pydefect 0.10.1 for the correction", "known_error": "Seven anion vacancies' levels were 0.6 eV from measured ones on average; formation energies were 0.5 eV off for Schottky and Frenkel pairs, nearly all in halides, and a like calculation of neutral oxygen vacancies was 0.8 eV off."}, "notes": ["Charges from +2 to −2 were calculated, in a supercell of 112 atoms whose images lie 10.3 Å apart. There, at one mean-value k-point, away from Γ, VASP relaxed 14 defect structures with PBEsol, and then, with r²SCAN, the best at each charge that the defect held. A relaxation stops, often at its first step in the second functional, once it is predicted to gain under 4 meV more in the first or 8 meV in the second, and that gain is counted. One that runs out of steps may have up to 50 meV left. The size correction (after Kumagai and Oba) uses a static permittivity of 6.2 to 6.3 by axis.", "O₂ is taken as no richer than at 1000 K and 1 bar, and all else is at 0 K.", "The remaining notes are on the crystal's structure and ground state.", "The gap in r²SCAN is typically 20 to 30% too narrow, by our tests."], "caution": "Some of these results are doubtful; see the notes after them.", "structure": {"cell": {"a": 5.372, "c": 12.28}, "sites": [["B", "18h", 0.1105, 0.8895, 0.3875], ["B", "18h", 0.1581, 0.8419, 0.1404], ["O", "6c", 0, 0, 0.1218]], "relaxed_in": "r²SCAN", "starting_structure": "a measured one from the Crystallography Open Database"}, "values": {"host_band_gap_eV": 2.81, "stable_charges": [0], "transition_levels": [], "formation_energy_with_fermi_level_at_valence_band_top_eV": {"0": 0.74, "-1": 4.07}, "formation_energy_with_fermi_level_in_mid_gap_eV": 0.74, "growth_for_these_energies": {"favours_the_defect": "most", "chemical_potentials_from_elements_at_0_K_eV": {"O": -5.27}, "in_equilibrium_with": ["elemental B"]}, "opposite_growth": {"chemical_potentials_from_elements_at_0_K_eV": {"O": -4.11}, "in_equilibrium_with": ["solid B₂O₃ from the Materials Project"], "adds_to_formation_energy_eV": 1.16}}, "ground_state": {"method": "r²SCAN", "program": "our DFT code", "energy_above_hull_meV_per_atom": 0, "magnetic_order": "none"}, "notes_on_the_results": {"notes": ["Aligned by the mean electrostatic potential, HSE06's valence-band top lies 0.47 eV below r²SCAN's, and its conduction-band bottom 0.22 eV above r²SCAN's, whose gap is 2.12 eV with the supercell's settings. Unless it is said below, a deep level stays put while those edges move, so its depth changes by that edge's shift.", "The defect is neutral at every Fermi level, with no level in the gap.", "At a charge of 0, its 3 nearest B (at first 1.49 Å away) move about 0.15 Å inwards.", "With the Fermi level at the valence-band top, the formation energy is 8.55 eV at a charge of −2. By these runs that charge is never stable, and in a larger cell the defect may not keep it.", "HSE06 often makes so wide a gap too narrow, by a few tenths of an eV or, in the widest, by over 2 eV, so levels may lie further from one edge or both than is given, and one just inside the true gap may be missed. The edges' error also passes into the formation energies of charged states, and of those with a shallow or localised carrier."]}, "run_times": {"this_property": ["Our DFT code, r²SCAN single point (14 atoms, 108 k-points): 3 s on 4 vCPUs (AMD EPYC 9R45).", "Our DFT code, HSE06 single point with band energies (14 atoms, 108 k-points, bands at 2 k-points): 18 s on 16 vCPUs (AMD EPYC).", "Our DFT code, r²SCAN single point with band energies (14 atoms, 6×6×6 k-mesh, bands at 4 k-points): 3 s on 4 vCPUs (AMD EPYC 9R45).", "Our DFT code, r²SCAN DFPT Γ-point phonons, permittivity and Born charges with their ground state (14 atoms, 175 k-points, further k-points of its own for the field's response): 12 s on 16 vCPUs (AMD EPYC).", "pydefect, finite-size charge corrections, 13 runs: 2 to 3 s each on 4 vCPUs, summing to 32 s.", "Its runs, timed or not, include those on the perfect crystal, and any on an element, but not those behind its hull of competing phases."]}}